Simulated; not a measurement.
{"formula": "NaHSeO4", "space_group": "P2_1/c", "property": "surface energy and band edges", "of": {"face": "(0 1 1)", "termination": "O, with O at 0.10 Å and O at 0.57 Å beneath it as cut"}, "method": {"name": "r²SCAN on a slab, with HSE06 for the band edges that are marked so", "program": "dft", "known_error": "In our tests on ten faces, ionisation energies were on average 0.4 eV off in HSE06 and 0.8 in r²SCAN, and up to 1.1 and 1.7 too low (MgO), and seven faces' affinities 0.3 and 0.4 eV off on average, and up to 0.9 and 1.2; the surface energy is untested."}, "notes": ["The band edges are the crystal's own, and leave out the face's states in the gap.", "The cut breaks 9.7 Na–O (2.36 to 2.41 Å) bonds per nm², for the two new faces together.", "The slab is bare and stoichiometric. A learned potential (PET-OMat) chose its cut and starting positions, from which r²SCAN relaxed it, with its middle held. A reconstruction may have been missed.", "The remaining notes are on the crystal's structure and ground state.", "The gap in r²SCAN is typically 20 to 30% too narrow, by our tests."], "values": {"surface_energy_J_per_m2": 0.25, "ionisation_energy_eV": 8.2, "electron_affinity_eV": 3.68, "ionisation_energy_hse06_eV": 9.12, "electron_affinity_hse06_eV": 3.28, "gap_at_face_eV": 4.24, "filled_surface_states_above_valence_top_eV": 0.29, "tensile_surface_stress_averaged_over_directions_N_per_m": 0.2, "outer_atoms_move_out_from_slab_middle_A": {"O": -0.01}}, "structure": {"cell": {"a": 5.283, "b": 7.899, "c": 9.34, "beta": 111.83}, "sites": [["Na", "4e", -0.0028, 0.0019, 0.2954], ["H", "4e", 0.3731, 0.0366, 0.1317], ["Se", "4e", 0.4151, 0.7252, 0.5619], ["O", "4e", 0.2294, 0.6086, 0.0484], ["O", "4e", 0.2683, 0.2456, 0.8232], ["O", "4e", 0.2714, 0.5677, 0.6393], ["O", "4e", 0.3808, 0.6552, 0.3907]], "relaxed_in": "r²SCAN", "starting_structure": "a measured one from the Crystallography Open Database", "slab": {"atoms": 84, "thickness_A": 17.5, "surface_cell": {"a": 5.28, "b": 11.87, "gamma": 98.8}}}, "ground_state": {"method": "r²SCAN", "program": "dft", "energy_above_hull_meV_per_atom": 0, "magnetic_order": "none"}, "run_times": {"this_property": ["The learned potential PET-OMat, first guess at the structure, which DFT may not use (28 atoms): 10 s on 4 vCPUs (AMD EPYC).", "The learned potential PET-OMat, screening and relaxations of candidate slabs, 4 runs: from 2.3 min (at most 128 atoms, 1 face) to 15 min (at most 128 atoms, 13 faces) on 16 vCPUs, summing to 25 min.", "r²SCAN relaxation in a fixed cell, 6 runs (cell with vacuum): from 39 s (84 atoms, 6 k-points, 6 steps) to 2.6 min (140 atoms, 6 k-points, 7 steps) on 16 vCPUs (Intel Xeon), summing to 8.3 min.", "r²SCAN single point, 9 runs (cell with vacuum): from 9 s (56 atoms, 6 k-points) to 45 s (84 atoms, 6 k-points) on 16 vCPUs (Intel Xeon), summing to 4.2 min.", "r²SCAN single point, 3 runs (28 atoms): from 25 s (36 k-points) to 38 s (40 k-points) on 4 vCPUs (Intel Xeon), summing to 90 s.", "r²SCAN single point with band energies, 3 runs (cell with vacuum): from 84 s (84 atoms, 8 k-points, bands at 22 k-points) to 4.0 min (140 atoms, 6 k-points, bands at 14 k-points) on 16 vCPUs (Intel Xeon), summing to 7.2 min.", "r²SCAN single point with band energies, 2 runs (28 atoms, bands at 1 k-point): 18 s (16 k-points) and 20 s (24 k-points) on 4 vCPUs (Intel Xeon).", "HSE06 single point with band energies (28 atoms, 16 k-points, bands at 1 k-point): 15 s on 16 vCPUs (Intel Xeon).", "HSE06 single point, 3 runs (cell with vacuum): from 1.7 min to 3.2 min (both of those: 56 atoms, 6 k-points) on 16 vCPUs (Intel Xeon), summing to 7.7 min.", "Together these used 14 vCPU-hours.", "These runs were for 3 cuts of its faces together."]}}